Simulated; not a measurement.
{"formula": "SnMoO4", "space_group": "I4_1md", "property": "optical response and colour of a metal", "method": {"name": "r²SCAN", "program": "dft", "known_error": "In our tests on 21 metals, its reflectance near 633 nm missed the measured one by 4 percentage points in the median, but by 19 to 28 in copper, TiN and AuAl₂, and in an earlier test by 38 in VN."}, "notes": ["The spectrum is that of independent particles, without local fields or spin–orbit coupling. The free electrons' damping isn't calculated, but taken as 0.1 eV. The transitions between bands are smeared by 0.1 eV, and their lifetimes, which would smooth peaks and dips, are left out.", "A reflectance is a flat surface's at normal incidence, and the colour is that of its mirror reflection in daylight. They and ε are means over polarisations. The film is free-standing and has that mean ε, and the sunlight is AM1.5G. The sphere is far smaller than the wavelength, and a value for a range is a mean over photon energy. The dip is the lowest clear local minimum from 390 to 750 nm, and its place is only rough.", "These are the figures of the magnetic order that is given, and can change much with that order. The plasma energy and colour can be far off if the moments are false.", "The remaining notes are on the crystal's structure and ground state.", "Without a U, r²SCAN can turn an insulating oxide or halide with moments into a metal.", "r²SCAN can give a metal moments that are too large, or that the real one lacks, and can choose the wrong order."], "caution": "Some of these results are doubtful; see the notes after them.", "values": {"unscreened_plasma_energy_of_free_electrons_eV": null, "polarisation_of_plasmon_and_onset": "none, as they are those of the mean ε", "lowest_plasmon_eV": null, "interband_onset_eV": null, "reflectance_percent": {"450 nm": 17, "550 nm": 13, "633 nm": 9, "650 nm": 9}, "permittivity_at_633_nm": {"ε1": 3.6, "ε2": 0.17}, "dip_in_reflectance": {"wavelength_nm": 740, "reflectance_percent": 6}, "interband_ε2": {"0.5 eV": 15, "0.75 eV": 5.5, "1 eV": 7.8, "1.25 eV": 3.7, "1.5 eV": 1.3, "2 eV": 0.14, "3 eV": 0.63, "5 eV": 3.9}, "colour_CIELAB": {"L*": 42, "a*": -3, "b*": -9, "C*": 10}, "sunlight_absorbed_by_an_opaque_piece_percent": 81, "daylight_through_a_10_nm_film_percent": 95, "width_of_hyperbolic_range_eV": 0.0, "absorption_of_a_small_sphere_in_water_um2_per_um3": {"400 to 700 nm": 1.2, "700 to 1350 nm": 11}, "mean_interband_ε2_from_800_to_2500_nm": 6.0}, "structure": {"cell": {"a": 6.639, "c": 6.411}, "sites": [["Sn", "4a", 0, 0, 0], ["Mo", "4a", 0, 0, 0.5002], ["O", "8b", 0, 0.1931, 0.2509], ["O", "8b", 0, 0.1977, 0.7454]], "relaxed_in": "r²SCAN", "starting_structure": "a calculated one, made by putting other elements into a structure from the Materials Project or the Crystallography Open Database and relaxing it with the learned potential PET-OMat"}, "ground_state": {"method": "r²SCAN", "program": "dft", "energy_above_hull_meV_per_atom": 72, "magnetic_order": "ferromagnetic"}, "notes_on_the_results": {"notes": ["In this method it is a semimetal, whose few free carriers depend on how the Fermi level is smeared. Their plasma energy comes out about 1.0 eV (1.2 across c and 0.7 along c), which is too rough to count as a value, and the plasmon gets none either.", "Up to 8 eV, the mean ε₂ of the transitions between bands has a local peak of 4.9 at 4.5 eV. It is already over 1 at 0.3 eV, the lowest energy that is looked at, so no onset is given. But it falls under 1 higher up. Counting only energies below 5 eV, it stays there longest from 1.57 eV, and that stretch ends at 3.30 eV.", "At 633 nm, depending on the polarisation, it reflects 7% across c and 15% along c, a contrast of 8 points.", "Between 0.5 and 5 eV, a small sphere of it in water absorbs with its most prominent peak at 1.28 eV, where its cross-section for each volume is 21 μm² per μm³ and ε is −0.84 + 3.4i for the polarisation that absorbs most. The sphere's plasmon needs ε₁ near −3.5 and a small ε₂.", "From 0.45 eV to 0.81 eV, ε₁ is negative for one polarisation and positive for another, and that is the widest of several such stretches. But to count as hyperbolic it has to be larger in size than ε₂ in both, and no such range is 0.05 eV wide. Within that stretch it comes nearest at 0.68 eV, where ε is −5.5 + 9.5i across c and 8.9 + 4.6i along c."]}, "run_times": {"this_property": ["r²SCAN single point with independent-particle optics (12 atoms, 768 k-points, 56 empty bands, spin-polarised): 12 min on 16 vCPUs (AMD EPYC)."]}}